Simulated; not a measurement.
{"formula": "Eu2In", "space_group": "Pnma", "property": "altermagnetism and spin splitting", "method": {"name": "r²SCAN", "program": "dft", "known_error": "Its classing of a given order agreed with a second analysis for all 137 antiferromagnets in our tests, so it is as sure as the calculated order and structure."}, "notes": ["These values belong to the calculated collinear order, which may well not be the real one, and another order would have others.", "The remaining notes are on the crystal's structure and ground state.", "r²SCAN puts Eu's filled 4f levels too high, which narrows the gap of a compound of divalent Eu or closes it, and its volume can be 5% too small.", "r²SCAN can choose the wrong magnetic order in a metal."], "caution": "The crystal's structure or ground state is in some doubt; see the notes after the results.", "values": {"is_altermagnet": false, "largest_spin_moment_within_a_sphere_μB": 7.02, "best_other_order_less_best_altermagnet_meV_per_magnetic_atom": -24}, "structure": {"cell": {"a": 7.241, "b": 5.487, "c": 10.211}, "sites": [["Eu", "4c", 0.0239, 0.25, 0.2067], ["Eu", "4c", 0.1886, 0.25, 0.577], ["In", "4c", 0.2263, 0.25, 0.9004]], "relaxed_in": "r²SCAN", "starting_structure": "a measured one from the Crystallography Open Database"}, "ground_state": {"method": "r²SCAN", "program": "dft", "energy_above_hull_meV_per_atom": 0, "magnetic_order": "antiferromagnetic"}, "notes_on_the_results": {"notes": ["In the calculated order, spins are parallel out to 3.73 Å, and opposed in all of the Eu1–Eu2 pairs at 3.78 Å and in none at 3.84 Å. An element's sites are numbered as they come in the structure. The real crystal's pattern can be another.", "It isn't an altermagnet, since an inversion takes one spin's atoms to the other's, which makes the two spins' bands the same at every k-point. Of the orders that were searched, the best altermagnet lies 24 meV per Eu higher. That compares the best order of each sort on the structure and k-points of the search's rougher runs, and so leaves out what each gains by relaxing.", "The remaining notes are on the crystal's structure and ground state.", "Its volume ends 5% smaller than in the measured structure from which it began, which is beyond the usual error."]}}